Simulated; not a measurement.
{"fragment": "CH", "formula": "CH", "covered_by": "O*, 15 in the cell, or 12.1 a nm²", "face": "tetragonal WSi₂(112)", "about": "Part of a network of reactions for the thermal atomic layer deposition of WSi2 on itself. The slab was cut from the crystal at rev-vdW-DF2's lattice (a = 3.226, c = 7.858 Å), and is 8.4 Å thick, with its lowest 57% of atoms held and Si outermost. In rev-vdW-DF2 it had the lowest surface energy of 19 endings of 9 low-index faces that aren't polar, each in its smallest cell, at chemical potentials midway between those of the film's equilibria with its two neighbouring solids. In rev-vdW-DF2's tests of this slab with Cl, CO and an adatom, a finer k-mesh than the energies' moved an energy of adsorption by up to 0.005 eV (0.3%), a wider cell (where the site was the same) by 0.04 eV (2.4%), and more held layers by 0.09 eV (5.5%), where the percentages are of those energies' mean size. Its outer atoms shift off their symmetric places, in patterns that lie within 0.02 eV a cell of one another. The film is taken to be this form of the crystal, though it may grow in another, or be amorphous.", "method": "Plane-wave PAW DFT in our DFT code. rev-vdW-DF2 made the structures and vibrations, from starts that learned potentials proposed, and r²SCAN+rVV10, optB88-vdW and RPBE are single points on those structures. optB88-vdW is close kin to rev-vdW-DF2, so their agreement shows little. RPBE has no dispersion, so it binds large fragments too weakly, to the slab and to each other. A star marks what is adsorbed. Energies are electronic, with no zero-point energy unless they say so. PET-MAD ran with D3 dispersion. The slab is W24Si60, with its lowest 48 atoms held, in a cell of 1.24 nm² by 22.5 Å, with a dipole correction. Its k-mesh is 2×2 shifted for structures and 3×3 for energies, which are extrapolated from a Gaussian smearing of 0.2 eV. Each energy had a search for lower electronic states. rev-vdW-DF2's also tested for a magnet, and the other methods have spin only where it found one. In a bond or a structure the slab's atoms are marked (s) and the layer's (l), and z is from the slab's highest atom under the layer alone. Atoms count as bonded within 1.22 times the sum of their covalent radii plus 0.1 Å, and hollows of different stacking aren't told apart. Wavenumbers are with the slab held still, so by the reduced mass the stretch of a bond to one of its atoms is too low, by up to about half where that atom is much the lighter. The layer is held still too, so the stretch of a heavy atom's bond to one of its light atoms can be several times too low. The layer's copies are spectators, and whatever the equation names is added to them. Every structure has that same count, which stay whole on the slab but are arranged anew, and its energy is taken against the layer alone, as its own search arranged it, which needn't be the lowest way. What is added can squeeze the spectators into the rest of a small cell, which can cost more than on a wide face at this coverage. Only a metal atom that is added, bare or in a complex, may bond to spectators, and not if one of its ligands is their like. Any other bond to one counts as another species, and so as another step. Whether such a layer would form, or last at a process's temperature, isn't tested here.", "the_layer_alone_in_rev-vdW-DF2": {"copies_by_their_bonds": {"O to 2 Si": 9, "O to 2 Si and 1 W": 6}, "copies_under_a_slab_atom": 3, "it_rebuilds_the_face": "It moves atoms of the slab by up to about 1.4 Å."}, "known_errors": ["Against 9 binding energies of H, O and small molecules on Ru, Rh and Ir, derived from measurements, the mean absolute error was 0.33 eV (29% of the mean size) in rev-vdW-DF2, 0.49 (43%) in r²SCAN+rVV10, 0.33 (29%) in optB88-vdW and 0.29 (25%) in RPBE. In rev-vdW-DF2, all of them were too strong. RPBE's error is mostly that of NH₃ and two alkanes, which it binds too weakly or not at all. In rev-vdW-DF2, 7 differences between them of over 0.2 eV (0.61 on average) were 25% off, and 100% had the right sign. So rev-vdW-DF2 missed our pass mark (0.2 eV and 25%, with differences under 50% off and 85% right in sign). Trends between faces are barely tested. No measured case had a halogen, a precursor or a large ligand, or was on Mo or a compound.", "That check is of clean faces. Among spectators only two values were checked, water's binding among O on Ru and CO's barrier to burning among O on Rh (with 0.44 of a layer, against the measured 0.5), and the mean absolute error was 0.18 eV (20% of the mean size) in rev-vdW-DF2, 0.33 (37%) in r²SCAN+rVV10, 0.18 (21%) in optB88-vdW and 0.27 (30%) in RPBE. These are too few for a pass.", "A lower arrangement may exist. A fragment that is no step's reactant has seldom had such a start.", "Of 161 random states and tops on covered faces, a search twice as long from another seed found one lower by over 0.1 eV for 29 (18%), by 1.12 eV at most, and only a higher one for 25. It found one for 1 of the 2 that had none.", "In 14 random cases with no spin in the narrower cells, VASP's r²SCAN+rVV10 gave the saddles' heights over their two ends within 0.008 eV of this program's on average (1.0% of their mean size), and 0.04 eV at worst."], "search": "The learned potential PET-MAD relaxed 118 starts, and then 64 changes to the lowest. Some were set aside, as it bonded to a spectator (16 starts); one of the slab's atoms left its site (12 starts). Another learned potential relaxed the lowest again. DFT relaxed 4 of the proposed structures.", "reaction": "CH4(g) → CH* + 1.5 H2(g)", "its_energy_eV": {"covered": {"rev-vdW-DF2": 1.63, "r²SCAN+rVV10": 1.65, "optB88-vdW": 1.49, "RPBE": 2.05, "range": "0.56 eV, 33% of their mean size (0.16 eV without RPBE)", "signs": "agree"}, "clean": {"rev-vdW-DF2": 0.76, "r²SCAN+rVV10": 0.81, "optB88-vdW": 0.75, "RPBE": 1.14}}, "rise_from_the_clean_face_eV": {"rev-vdW-DF2": 0.86, "r²SCAN+rVV10": 0.85, "optB88-vdW": 0.73, "RPBE": 0.91, "range": "0.18 eV, 21% of their mean size (0.13 eV without RPBE)", "signs": "agree"}, "in_rev-vdW-DF2": {"bonded": "C to 1 Si and 1 W", "bonded_on_the_clean_face": "C to 2 Si and 1 W", "bonds_to_the_slab_Å": {"C1–Si(s)": [1.9], "C1–W(s)": [2.02]}, "own_bonds_Å": {"C1–H2": 1.11}, "bader_charge_e": -1.07, "bader_charges_e": {"C1": -1.13, "H2": 0.06}, "work_function_eV": {"the_layer_alone": 5.66, "with_it": 5.84}, "wavenumbers_cm-1": "246 449 689 750 964 2909", "to_the_nearest_spectators_Å": ["C1–O(l) 2.78", "C1–O(l) 2.80", "C1–O(l) 2.90"], "structure_Å": "C1 0.00 0.00 -0.31; H2 0.71 -0.04 0.54; W(s) 0.46 1.32 -1.76; Si(s) -1.44 -1.19 0.04; O(l) 2.45 1.31 -0.20; O(l) -0.65 -2.48 0.81; O(l) -2.51 -0.39 1.10"}, "doubts": ["Some of these results are doubtful; see the notes after them."], "notes_on_the_results": {"doubts": ["CH*, with the layer, moves an atom of the slab by about 1.74 Å, so it doesn't simply lie on the face as that was cut.", "CH* on the clean face moves distant atoms of the slab by up to 0.43 Å, so its energy may include a change of the face itself."]}, "run_times": ["a search for a fragment's layers with the learned potential PET-MAD (113 atoms): 4,256 s on 16 vCPUs (AMD EPYC).", "anneals by molecular dynamics, and relaxations with a learned potential, and not DFT (99 atoms): 131 s on one shared H100.", "relaxations with a learned potential, and not DFT, 2 runs (99 to 101 atoms): 2 s each on one shared H100.", "rev-vdW-DF2 relaxation of a slab in our DFT code, 7 runs (99 to 101 atoms): 60 to 176 s each on 16 vCPUs (AMD EPYC, Intel Xeon).", "rev-vdW-DF2 single point on a slab in our DFT code, with a search for lower electronic states, 5 runs (99 to 101 atoms): 33 to 464 s each on 16 vCPUs (AMD EPYC, Intel Xeon).", "a search for a fragment's poses with the learned potential PET-MAD (86 atoms): 126 s on 16 vCPUs (AMD EPYC).", "a search for a fragment's poses among spectators with the learned potential PET-MAD (101 atoms): 931 s on 16 vCPUs (Intel Xeon).", "r²SCAN+rVV10 single point on a slab in our DFT code, with a search for lower electronic states, 2 runs (99 to 101 atoms): 125 to 212 s each on 16 vCPUs (AMD EPYC, Intel Xeon).", "optB88-vdW single point on a slab in our DFT code, with a search for lower electronic states, 2 runs (99 to 101 atoms): 32 to 38 s each on 16 vCPUs (AMD EPYC).", "RPBE single point on a slab in our DFT code, with a search for lower electronic states, 2 runs (99 to 101 atoms): 28 to 30 s each on 16 vCPUs (AMD EPYC).", "rev-vdW-DF2 force constants of an adsorbate by finite differences in our DFT code (101 atoms): 215 s on 16 vCPUs (AMD EPYC)."]}